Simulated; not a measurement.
{"formula": "Rb3Np3ZrS8", "space_group": "R-3m", "property": "relaxed structure and formation energy", "method": {"name": "r²SCAN+rVV10", "program": "dft", "known_error": "On compounds of Pa to Cm in our tests, with or without rVV10, it missed over 50 measured formation enthalpies by 0.07 to 0.08 eV per atom and 147 volumes by 2.2% on average."}, "notes": ["A learned potential took the relaxation's first steps, and DFT finished it. No distortion of lower symmetry was looked for, except any that an order of spins or orbitals brings, so the crystal may be unstable against one.", "The values with spin–orbit coupling rest on a further run, with no atom moved and the spins started along c. All the others leave it out. With Pa to Cm we haven't tested the coupling's effect on the formation energy against measurement, and it can differ much between functionals and between programs.", "The hull is built from a list of measured and predicted phases of these elements, in the same method. Most of those were relaxed by a learned potential and then loosely by DFT, which in a few left the potential's cell as it was.", "In our tests the cohesive energies of 22 transition metals missed by 0.4 eV per atom on average, and a compound carries its elements' errors in proportion.", "In our tests the cohesive energies of Th to Cm missed by up to 1 eV per atom.", "A label such as S1 counts that element's sites, in the structure's order.", "The formation energy is relative to bcc Rb, α-Np, ω-Zr (lower in r²SCAN+rVV10 than its usual form) and orthorhombic S₈.", "Our list of phases has no other structure of this formula, so none was compared.", "A partly filled 5f shell has several states in r²SCAN, and a calculation can end in one that is up to 0.1 eV per atom above the lowest, with another gap and another ranking of the magnetic orders.", "The moments on neptunium are the spins alone, without the orbital moment, which opposes the spin and is usually as large or larger. The real moments on neptunium, and their order, may be quite different, or they may vanish.", "Neptunium has no stable isotope, so this crystal is radioactive.", "With spin–orbit coupling a gap in r²SCAN+rVV10 is usually too narrow, so it needn't be nearer the real one than the gap without.", "r²SCAN+rVV10 can choose the wrong magnetic order, or give one to a crystal that really has none."], "caution": "Some of these results are doubtful; see the notes after them.", "values": {"formation_energy_eV_per_atom": -1.911, "energy_above_hull_meV_per_atom": 12, "cohesive_energy_eV_per_atom": 5.1, "band_gap_eV": 0.21, "gap_is_direct": true, "least_direct_gap_eV": 0.21, "density_g_per_cm3": 4.98, "volume_Å3_per_atom": 29.21, "magnetic_order": "ferromagnetic", "kind_of_order_is_decided_in_this_method": false, "net_moment_μB_per_formula_unit": 12.0, "formation_energy_with_spin_orbit_eV_per_atom": -1.874, "band_gap_with_spin_orbit_eV": 0.0, "dimensions_of_bonding": 3, "is_polar": false, "nearest_neighbours_Å": {"Zr–S": 2.61, "Np–S": 2.79, "Rb–S": 3.31}, "neighbours": {"Rb": "6 S at 3.31 Å", "Np": "6 S (2 at 2.79 and 4 at 2.81 Å) [NpS₆ octahedron, angles 80 to 100°]", "Zr": "6 S at 2.61 Å [ZrS₆ octahedron]", "S1": "3 Np at 2.79 Å and 3 Rb at 3.31 Å", "S2": "1 Zr at 2.61 Å, 2 Np at 2.81 Å and 2 Rb at 3.31 Å"}, "lowest_mixture_of_other_formulas": [{"formula": "RbNpS2", "space_group": "R-3m", "share_of_atoms": 0.533, "formation_energy_eV_per_atom": -1.922, "structure_is_from": "Alexandria"}, {"formula": "Np2ZrS5", "space_group": "Pnma", "share_of_atoms": 0.267, "formation_energy_eV_per_atom": -2.065, "structure_is_from": "Alexandria"}, {"formula": "Rb2ZrS3", "space_group": "C2/c", "share_of_atoms": 0.2, "formation_energy_eV_per_atom": -1.735, "structure_is_from": "Alexandria"}], "energy_above_that_mixture_meV_per_atom": 12}, "structure": {"cell": {"a": 8.099, "c": 23.141}, "sites": [["Rb", "9d", 0.5, 0, 0.5], ["Np", "9e", 0.5, 0, 0], ["Zr", "3a", 0, 0, 0], ["S", "6c", 0, 0, 0.2678], ["S", "18h", 0.1555, 0.8445, 0.062]], "relaxed_in": "r²SCAN+rVV10", "before_relaxation": {"source": "a calculated one from the Alexandria database", "space_group": "R-3m", "cell": {"a": 8, "c": 23.479}, "sites": [["Rb", "9d", 0.5, 0, 0.5], ["Np", "9e", 0.5, 0, 0], ["Zr", "3a", 0, 0, 0], ["S", "6c", 0, 0, 0.2698], ["S", "18h", 0.1595, 0.8405, 0.0614]]}}, "notes_on_the_results": {"notes": ["Through its 6 S, Np shares edges with 4 Np and 2 Zr. Through its 6 S, Zr shares edges with 6 Np. That count leaves out Rb.", "The magnetic order is undecided, since the lowest states are too close to rank with confidence.", "The gap depends on the order: in r²SCAN+rVV10 and on the same k-points, another state, with opposed spins and no net moment, has a gap that is 0.09 eV wider.", "The band gap is direct, at Γ. Both edges of the gap belong to the majority spin. r²SCAN puts the filled 5f levels of neptunium too high and the empty ones too low, so the real gap may be much wider than r²SCAN's.", "With spin–orbit coupling any gap is at most 0.01 eV.", "A run with spin–orbit coupling can settle in several states, so it was started both afresh and from the saved density of a run without the coupling. The start from the density gives the values with the coupling, since it ended 148 meV per Np atom below the fresh start, which had no gap, or one under 0.05 eV. These starts can't rule out a still lower state. Each run that read the density was on the DFT code, and its time includes a repeat of the run that saved it."]}, "run_times": {"relaxation_and_ground_state": ["The learned potential PET-OMat, first guess at the structure, which DFT may not use (15 atoms): 8 s on 4 vCPUs (AMD EPYC).", "r²SCAN+rVV10 single point, 2 runs (15 atoms, spin-polarised): 1.7 min (50 k-points, light settings) and 2.7 min (25 k-points) on 4 vCPUs (Intel Xeon).", "r²SCAN+rVV10 single point, 11 runs (spin-polarised): from 57 s (15 atoms, 4×4×4 k-mesh, light settings) to 10 min (60 atoms, 25 k-points) on 16 vCPUs, summing to 47 min.", "r²SCAN+rVV10 relaxation, 2 runs (spin-polarised): 4.6 min (30 atoms, 25 k-points, 2 steps) and 5.7 min (15 atoms, 108 k-points, 6 steps) on 16 vCPUs (Intel Xeon).", "r²SCAN+rVV10 single point with band energies, 3 runs (15 atoms, spin-polarised): from 86 s (100 k-points, bands at 3 k-points) to 2.3 min (3×3×3 k-mesh, bands at 9 k-points) on 16 vCPUs (Intel Xeon), summing to 5.2 min.", "r²SCAN+rVV10+SOC single point with band energies (15 atoms, 3×3×3 k-mesh, bands at 9 k-points): 8.8 min on 16 vCPUs (Intel Xeon).", "r²SCAN+rVV10+SOC single point with band energies (15 atoms, 3×3×3 k-mesh, bands at 9 k-points): 19 min on 4 vCPUs (Intel Xeon).", "Together these used 21 vCPU-hours."]}}